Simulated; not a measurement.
{"material": "Pnma PtSi(011) on Fm-3m Cu(111)", "family": "joints between two conductors", "design": {"substrate": "Cu", "film": "PtSi", "fit": 1}, "method": "One abrupt interface between two stoichiometric slabs in vacuum, at 0 K, with the film strained to the substrate. Indices are on the axes of each space group's standard setting. Each crystal was relaxed beforehand in r²SCAN+rVV10 in VASP. The learned potential PET-MAD ranked its faces and endings, and with D3 chose the arrangement, and but for magnetic metals and some other magnets set the film's thinning and inner displacements and each slab's far face, which DFT holds as they are. r²SCAN+rVV10 in our DFT code (PAW, 480 eV, dipole correction) relaxed up to 6 Å on each side of the interface, and the same atoms of each slab alone, for up to three pairs of endings. The values are those of the pair with the highest work of separation less the cost of its two cuts, which is the potential's less what the bare slabs gain in DFT.", "check_against_measurements": {"summary": "The works were compared with published values for 30 pairs. The 6 pairs of solid elements, whose values rest on estimated surface energies, were 0.27 J/m² off (root mean square), but the 24 of a metal on a carbide, nitride or boride, mostly measured as liquid drops and then raised by 28% (the median by which the solid metals' calculated surface energies exceed their liquids' measured surface tensions), were 1.3 J/m² too high on average, and their differences hardly beat predicting none (1.15 against 1.26 J/m²). The work functions of 41 faces, nearly all of elements, were 0.31 eV off, and 0.11 eV too low on average. Works between other compounds, and the distance, are unchecked. About a fifth of the library was added after this comparison: most of its magnets, ordered alloys and semimetals, every crystal of over 24 atoms, and those with Pr, Nd or a noble gas.", "properties": {"work of separation": {"bar": "missed, with an error in a change of 1.18 J/m², against a bar of 0.45 and 1.44 for predicting no change", "least_change_taken_as_resolved": "1.45 J/m²"}, "contact potential": {"bar": "missed, with an error in a change of 0.41 eV, against a bar of 0.30 and 0.82 for predicting no change", "least_change_taken_as_resolved": "0.45 eV"}}}, "warnings": ["Nothing tests how far the two crystals would react in time, or whether this interface could be grown. Other faces, endings or oxygen contents can give very different values."], "substrate": {"formula": "Cu", "space_group": "Fm-3m", "lattice_lengths_A": [3.569, 3.569, 3.569], "face": "(111)", "cells_in_the_ending": 1, "outer_planes_before_relaxing": "Cu, Cu at 2.1 Å", "bare_work_function_eV": 4.96}, "film": {"formula": "PtSi", "space_group": "Pnma", "lattice_lengths_A": [5.611, 3.606, 5.932], "face": "(011)", "cells_in_the_ending": 1, "outer_planes_before_relaxing": "Si₂, Pt₂ at 0.9 Å, Pt₂ at 1.2 Å, Si₂ at 2.1 Å", "on_the_relaxed_bare_face": "each element's outermost atom lies at a depth of 0.0 Å for Si and 1.0 Å for Pt", "note": "The lattice lengths are the unstrained crystal's, and the bare levels the strained film's.", "bare_work_function_eV": 5.06}, "fit": "2 cells of PtSi(011) on 14 of Cu(111), with [1-11] along [11-2], in 77.2 Å² and 148 atoms; the film is strained by +2.2% and −3.0% in the plane and +0.5% along its normal", "values": {"work_of_separation_J_per_m2": 2.77, "shortest_distance_across_A": 2.21, "contact_potential_eV": 0.1}, "standard_errors": {}, "definitions": {"work_of_separation_J_per_m2": "The energy to part the interface into two relaxed slabs, with the film still strained.", "shortest_distance_across_A": "The shortest distance between an atom of the substrate and one of the film.", "contact_potential_eV": "The film's work function less the substrate's, on the bare faces that join."}, "search": ["the learned potential PET-MAD, with D3's dispersion, relaxed 32 placings, and has a work of separation of 3.16 J/m² for this one", "PtSi ends, before relaxing and in one cell of its face, in Si₂, Pt₂ at 0.9 Å, Pt₂ at 1.2 Å, Si₂ at 2.1 Å"], "other_endings": [], "bonding": "shortest distance across 2.21 Å (Si–Cu, the film's atom first); contacts within 1.17 times their covalent radii and 0.7 Å of both atoms' shortest: Si–Cu 15.5 per nm² at 2.21–2.57 Å, Pt–Cu 16.8 per nm² at 2.74–3.01 Å", "structure": {"cell_A": [[-7.572, -4.372, 0.0], [2.524, -8.743, 0.0], [0.0, 0.0, 36.0]], "symbols": "Cu Cu Cu Cu Cu Cu Cu Cu Cu Cu Cu Cu Cu Cu Cu Cu Cu Cu Cu Cu Cu Cu Cu Cu Cu Cu Cu Cu Cu Cu Cu Cu Cu Cu Cu Cu Cu Cu Cu Cu Cu Cu Cu Cu Cu Cu Cu Cu Cu Cu Cu Cu Cu Cu Cu Cu Cu Cu Cu Cu Cu Cu Cu Cu Cu Cu Cu Cu Cu Cu Cu Cu Cu Cu Cu Cu Cu Cu Cu Cu Cu Cu Cu Cu Si Si Pt Pt Pt Pt Si Si Si Si Pt Pt Pt Pt Si Si Si Si Pt Pt Pt Pt Si Si Si Si Pt Pt Pt Pt Si Si Si Si Pt Pt Pt Pt Si Si Si Si Pt Pt Pt Pt Si Si Si Si Pt Pt Pt Pt Si Si Si Si Pt Pt Pt Pt Si Si", "substrate_atoms": 84, "positions_from_the_learned_potential_A": [[-2.52, -10.21, 6.54], [-3.79, -9.48, 8.57], [-3.78, -10.93, 10.6], [-2.51, -10.2, 12.65], [-3.78, -9.43, 14.62], [-3.68, -10.84, 16.55], [-3.79, -8.02, 6.54], [-5.05, -7.29, 8.57], [-5.04, -8.74, 10.6], [-3.78, -8.0, 12.63], [-5.07, -7.28, 14.67], [-5.12, -8.72, 16.67], [-5.05, -5.83, 6.54], [-6.31, -5.11, 8.57], [-6.3, -6.56, 10.6], [-5.07, -5.83, 12.63], [-6.3, -5.11, 14.77], [-6.37, -6.57, 16.93], [-1.26, -8.02, 6.54], [-2.52, -7.29, 8.57], [-2.52, -8.74, 10.6], [-1.25, -8.01, 12.66], [-2.52, -7.27, 14.68], [-2.51, -8.68, 16.75], [-2.52, -5.83, 6.54], [-3.79, -5.11, 8.57], [-3.78, -6.56, 10.6], [-2.52, -5.82, 12.63], [-3.83, -5.1, 14.6], [-3.87, -6.47, 16.64], [-3.79, -3.65, 6.54], [-5.05, -2.92, 8.57], [-5.04, -4.37, 10.6], [-3.79, -3.64, 12.6], [-4.99, -2.94, 14.69], [-5.12, -4.33, 16.92], [1.26, -8.02, 6.54], [-0.0, -7.29, 8.57], [0.0, -8.74, 10.6], [1.27, -8.0, 12.64], [0.0, -7.28, 14.73], [0.02, -8.7, 16.78], [0.0, -5.83, 6.54], [-1.26, -5.11, 8.57], [-1.26, -6.56, 10.6], [-0.0, -5.83, 12.65], [-1.27, -5.09, 14.68], [-1.25, -6.55, 16.75], [-1.26, -3.65, 6.54], [-2.52, -2.92, 8.57], [-2.52, -4.37, 10.6], [-1.25, -3.64, 12.63], [-2.54, -2.89, 14.59], [-2.69, -4.31, 16.55], [-2.52, -1.46, 6.54], [-1.26, -9.48, 8.57], [-3.78, -2.18, 10.6], [0.0, -10.17, 12.63], [-1.26, -9.47, 14.75], [-1.23, -10.85, 16.9], [-5.05, -10.21, 6.54], [1.26, -5.11, 8.57], [1.27, -6.56, 10.6], [-5.04, -10.2, 12.64], [1.25, -5.14, 14.7], [1.3, -6.53, 16.84], [-6.31, -8.02, 6.54], [-0.0, -2.92, 8.57], [0.0, -4.37, 10.6], [-6.3, -8.03, 12.63], [0.05, -2.94, 14.66], [-0.05, -4.39, 16.76], [0.0, -1.46, 6.54], [-1.26, -0.73, 8.57], [-1.26, -2.18, 10.6], [0.01, -1.45, 12.65], [1.27, -9.44, 14.65], [-1.26, -2.25, 16.52], [-6.31, -3.65, 6.54], [-5.05, -11.66, 8.57], [-7.57, -4.37, 10.6], [-6.3, -3.65, 12.67], [-5.04, -11.66, 14.69], [2.5, -8.75, 16.77], [-1.25, -10.76, 29.44], [-5.82, -4.93, 29.46], [-2.39, -8.7, 28.62], [-3.66, -4.34, 28.59], [-3.4, -11.43, 28.4], [-4.74, -7.05, 28.39], [-4.51, -9.37, 27.62], [-5.09, -12.96, 27.63], [-4.47, -3.64, 26.48], [-1.33, -8.82, 26.49], [-3.02, -10.34, 25.61], [-4.27, -5.97, 25.59], [-6.59, -4.33, 25.35], [-5.31, -8.73, 25.33], [-5.15, -11.05, 24.46], [-3.16, -8.1, 24.45], [-5.08, -5.37, 23.39], [-2.01, -10.52, 23.4], [-3.64, -12.09, 22.52], [0.13, -9.9, 22.54], [-2.16, -8.25, 22.26], [1.62, -6.07, 22.27], [1.79, -8.42, 21.42], [-3.82, -9.81, 21.35], [-0.69, -9.29, 20.3], [-5.16, -3.49, 20.26], [-1.79, -7.27, 19.45], [-2.99, -2.9, 19.46], [-2.78, -9.96, 19.17], [0.94, -7.71, 19.3], [-3.95, -7.87, 18.48], [-4.45, -11.56, 18.49], [-6.3, -8.58, 29.44], [-0.78, -7.12, 29.46], [0.14, -2.14, 28.62], [1.39, -6.52, 28.59], [-0.88, -4.87, 28.4], [0.31, -9.24, 28.39], [-1.99, -2.82, 27.62], [-2.56, -6.4, 27.63], [0.58, -5.83, 26.48], [-6.38, -6.63, 26.49], [-0.49, -3.79, 25.61], [0.78, -8.15, 25.59], [-1.54, -6.52, 25.35], [-2.79, -2.17, 25.33], [-2.62, -4.5, 24.46], [-0.63, -1.54, 24.45], [-0.03, -7.56, 23.39], [0.53, -3.96, 23.4], [-1.12, -5.53, 22.54], [-4.9, -7.7, 22.52], [0.37, -1.69, 22.26], [-3.44, -3.89, 22.26], [-3.24, -6.23, 21.39], [-1.31, -3.24, 21.39], [-5.67, -7.08, 20.26], [-0.12, -5.66, 20.31], [-6.83, -5.07, 19.45], [-5.54, -9.44, 19.43], [-0.24, -3.33, 19.25], [-4.03, -5.52, 19.23], [-1.46, -1.27, 18.51], [-1.77, -5.01, 18.48]], "relaxed_positions_A": [[-2.52, -10.21, 6.54], [-3.79, -9.48, 8.57], [-3.78, -10.93, 10.6], [-2.52, -10.21, 12.67], [-3.79, -9.44, 14.65], [-3.68, -10.86, 16.56], [-3.79, -8.02, 6.54], [-5.05, -7.29, 8.57], [-5.04, -8.74, 10.6], [-3.78, -8.01, 12.64], [-5.08, -7.3, 14.69], [-5.12, -8.74, 16.71], [-5.05, -5.83, 6.54], [-6.31, -5.11, 8.57], [-6.3, -6.56, 10.6], [-5.07, -5.84, 12.65], [-6.31, -5.13, 14.79], [-6.38, -6.59, 16.97], [-1.26, -8.02, 6.54], [-2.52, -7.29, 8.57], [-2.52, -8.74, 10.6], [-1.26, -8.03, 12.67], [-2.52, -7.28, 14.7], [-2.52, -8.69, 16.78], [-2.52, -5.83, 6.54], [-3.79, -5.11, 8.57], [-3.78, -6.56, 10.6], [-2.52, -5.84, 12.65], [-3.84, -5.11, 14.63], [-3.88, -6.49, 16.66], [-3.79, -3.65, 6.54], [-5.05, -2.92, 8.57], [-5.04, -4.37, 10.6], [-3.78, -3.65, 12.61], [-4.98, -2.95, 14.7], [-5.12, -4.35, 16.95], [1.26, -8.02, 6.54], [-0.0, -7.29, 8.57], [0.0, -8.74, 10.6], [1.26, -8.01, 12.66], [-0.01, -7.3, 14.75], [0.01, -8.72, 16.81], [0.0, -5.83, 6.54], [-1.26, -5.11, 8.57], [-1.26, -6.56, 10.6], [-0.01, -5.84, 12.67], [-1.28, -5.11, 14.7], [-1.25, -6.58, 16.79], [-1.26, -3.65, 6.54], [-2.52, -2.92, 8.57], [-2.52, -4.37, 10.6], [-1.25, -3.65, 12.65], [-2.53, -2.91, 14.62], [-2.69, -4.33, 16.58], [-2.52, -1.46, 6.54], [-1.26, -9.48, 8.57], [-3.78, -2.18, 10.6], [0.0, -10.19, 12.65], [-1.27, -9.48, 14.77], [-1.24, -10.88, 16.96], [-5.05, -10.21, 6.54], [1.26, -5.11, 8.57], [1.27, -6.56, 10.6], [-5.05, -10.21, 12.65], [1.25, -5.15, 14.73], [1.31, -6.55, 16.86], [-6.31, -8.02, 6.54], [-0.0, -2.92, 8.57], [0.0, -4.37, 10.6], [-6.3, -8.05, 12.65], [0.04, -2.95, 14.69], [-0.06, -4.42, 16.78], [0.0, -1.46, 6.54], [-1.26, -0.73, 8.57], [-1.26, -2.18, 10.6], [0.01, -1.47, 12.66], [1.28, -9.45, 14.67], [-1.27, -2.25, 16.56], [-6.31, -3.65, 6.54], [-5.05, -11.66, 8.57], [-7.57, -4.37, 10.6], [-6.3, -3.66, 12.69], [-5.05, -11.67, 14.71], [2.5, -8.78, 16.81], [-1.22, -10.72, 29.53], [-5.8, -4.89, 29.54], [-2.36, -8.65, 28.71], [-3.63, -4.29, 28.68], [-3.37, -11.38, 28.49], [-4.71, -7.01, 28.47], [-4.49, -9.33, 27.71], [-5.06, -12.92, 27.72], [-4.44, -3.6, 26.57], [-1.31, -8.78, 26.58], [-2.99, -10.3, 25.7], [-4.24, -5.92, 25.68], [-6.56, -4.29, 25.43], [-5.29, -8.69, 25.41], [-5.12, -11.01, 24.54], [-3.13, -8.06, 24.54], [-5.06, -5.35, 23.47], [-1.99, -10.5, 23.48], [-3.61, -12.07, 22.6], [0.14, -9.87, 22.62], [-2.16, -8.23, 22.33], [1.65, -6.04, 22.34], [1.82, -8.39, 21.47], [-3.81, -9.78, 21.41], [-0.69, -9.28, 20.36], [-5.16, -3.49, 20.33], [-1.79, -7.25, 19.53], [-2.99, -2.87, 19.55], [-2.78, -9.97, 19.23], [0.94, -7.72, 19.35], [-3.95, -7.87, 18.5], [-4.45, -11.56, 18.51], [-6.27, -8.54, 29.53], [-0.75, -7.07, 29.54], [0.16, -2.1, 28.71], [1.42, -6.48, 28.68], [-0.85, -4.82, 28.49], [0.34, -9.2, 28.47], [-1.96, -2.77, 27.71], [-2.54, -6.36, 27.72], [0.61, -5.78, 26.57], [-6.35, -6.59, 26.58], [-0.46, -3.74, 25.7], [0.81, -8.11, 25.68], [-1.52, -6.48, 25.43], [-2.76, -2.13, 25.41], [-2.6, -4.45, 24.54], [-0.61, -1.5, 24.54], [-0.01, -7.54, 23.47], [0.55, -3.94, 23.48], [-1.09, -5.52, 22.61], [-4.89, -7.67, 22.58], [0.37, -1.66, 22.33], [-3.41, -3.87, 22.34], [-3.21, -6.2, 21.45], [-1.3, -3.21, 21.45], [-5.67, -7.07, 20.32], [-0.11, -5.66, 20.37], [-6.82, -5.07, 19.53], [-5.53, -9.42, 19.52], [-0.23, -3.35, 19.3], [-4.03, -5.53, 19.28], [-1.45, -1.28, 18.55], [-1.78, -5.01, 18.5]], "largest_force_eV_per_A": 0.015}, "run_times": ["structure search with the learned potential PET-MAD and D3 (148 atoms): 212 s on 16 vCPUs (AMD EPYC).", "r²SCAN+rVV10 relaxation of a slab in our DFT code, 3 runs (64 to 148 atoms): 56 to 352 s each on 16 vCPUs (AMD EPYC, Intel Xeon).", "r²SCAN+rVV10 single point of a slab in our DFT code, 3 runs (64 to 148 atoms): 59 to 418 s each on 16 vCPUs (AMD EPYC)."]}